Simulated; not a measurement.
{"formula": "Sr3TeSe2", "space_group": "P-3m1", "property": "Seebeck coefficient against doping and temperature", "of": {"carriers": "holes"}, "method": {"name": "Boltzmann equation at a constant relaxation time, on r²SCAN's bands with spin–orbit coupling and without rVV10", "program": "The DFT code and BoltzTraP2 26.3.1", "known_error": "In our only tests with gaps over 1 eV in r²SCAN, on three oxides and TiCoSb, whose gaps reach 2.2 eV, it fell short of all 14 measured coefficients, typically by a third. Our checks add no k-points between the lines that a note describes, so a value can occasionally be off by several times what they show, above all where many bands cross near an edge, as in a supercell."}, "notes": ["Each mass is that of one parabolic band with as many holes and the same conductivity or Seebeck coefficient.", "The values without an axis are for grains of all orientations side by side.", "While one sign of carrier conducts, the coefficient depends on how the relaxation time changes with energy, and not on its length. The second set of values has scattering in proportion to the density of states, which in doped crystals missed measurements by more, nearly always falling short, and sometimes had the wrong sign.", "The highest power factor is sought among the dopings of 10¹⁷ to 10²¹ per cm³ that give the coefficient the carriers' own sign, and leave the Fermi level within 0.5 eV of the gap.", "Doping only moves the Fermi level in the static crystal's bands, which is crude at 10²¹ per cm³. Phonon drag and polarons are left out, and whether the crystal can be so doped or so heated isn't calculated.", "The remaining notes are on the crystal's structure and ground state.", "The gap in r²SCAN+rVV10 is typically 20 to 30% too narrow, by our tests.", "With spin–orbit coupling a gap in r²SCAN+rVV10 is usually too narrow, so it needn't be nearer the real one than the gap without."], "values": {"net_doping_per_cm3": [1e+18, 1e+19, 1e+20, 1e+21], "seebeck_coefficient_microvolt_per_K": {"300 K": [435, 244, 96, 31], "600 K": [542, 346, 167, 61], "900 K": [607, 410, 223, 91]}, "seebeck_coefficient_with_scattering_by_density_of_states_microvolt_per_K": {"300 K": [366, 176, 42, 7], "600 K": [468, 272, 102, 15], "900 K": [530, 334, 150, 27]}, "seebeck_coefficient_by_axis_microvolt_per_K": {"a": {"300 K": [438, 248, 100, 30], "600 K": [545, 350, 170, 61], "900 K": [609, 412, 224, 92]}, "c": {"300 K": [408, 214, 42, 50], "600 K": [495, 298, 123, 70], "900 K": [570, 374, 196, 79]}}, "conductivity_over_relaxation_time_1e18_per_ohm_m_s": {"300 K": [0.043, 0.42, 3.2, 18], "600 K": [0.032, 0.32, 2.8, 17], "900 K": [0.026, 0.26, 2.4, 17]}, "conductivity_over_relaxation_time_by_axis_1e18_per_ohm_m_s": {"a": {"300 K": [0.058, 0.56, 4.5, 25], "600 K": [0.045, 0.44, 3.9, 25], "900 K": [0.037, 0.37, 3.4, 24]}, "c": {"300 K": [0.014, 0.13, 0.68, 3.5], "600 K": [0.0075, 0.072, 0.49, 3.1], "900 K": [0.005, 0.049, 0.4, 2.7]}}, "undoped_seebeck_coefficient_microvolt_per_K": {"900 K": -587}, "undoped_seebeck_coefficient_with_scattering_by_density_of_states_microvolt_per_K": {"900 K": -448}, "undoped_seebeck_coefficient_by_axis_microvolt_per_K": {"a": {"900 K": -403}, "c": {"900 K": -1123}}, "undoped_conductivity_over_relaxation_time_1e18_per_ohm_m_s": {"900 K": 4.3e-05}, "undoped_conductivity_over_relaxation_time_by_axis_1e18_per_ohm_m_s": {"a": {"900 K": 4.8e-05}, "c": {"900 K": 3.3e-05}}, "undoped_carriers_of_each_sign_per_cm3": {"900 K": 450000000000000.0}, "fermi_level_below_the_valence_band_top_eV": {"300 K": [-0.07, 0.0, 0.1, 0.35], "600 K": [-0.2, -0.08, 0.06, 0.34], "900 K": [-0.36, -0.18, 0.02, 0.32]}, "conductivity_mass_in_electron_masses": {"300 K": [0.65, 0.67, 0.87, 1.6], "600 K": [0.87, 0.88, 1.0, 1.6], "900 K": [1.1, 1.1, 1.2, 1.7]}, "seebeck_mass_in_electron_masses": {"300 K": [0.63, 0.65, 0.74, 1.0], "600 K": [0.73, 0.73, 0.77, 1.0], "900 K": [0.8, 0.81, 0.84, 1.1]}, "highest_power_factor_over_relaxation_time_1e10_W_per_m_K2_s": {"300 K": 3.2, "600 K": 7.9, "900 K": 14}, "doping_at_that_power_factor_per_cm3": {"300 K": 5e+19, "600 K": 1e+20, "900 K": 5e+20}, "seebeck_coefficient_at_that_power_factor_microvolt_per_K": {"300 K": 138, "600 K": 150, "900 K": 123}, "gap_of_these_bands_eV": 1.93}, "structure": {"cell": {"a": 4.51, "c": 11.07}, "sites": [["Sr", "1a", 0, 0, 0], ["Sr", "2d", "1/3", "2/3", 0.3195], ["Te", "1b", 0, 0, 0.5], ["Se", "2d", "1/3", "2/3", 0.8403]], "relaxed_in": "r²SCAN+rVV10", "starting_structure": "a calculated one from the Open Quantum Materials Database"}, "ground_state": {"method": "r²SCAN+rVV10", "program": "dft", "energy_above_hull_meV_per_atom": 15, "magnetic_order": "none"}, "notes_on_the_results": {"notes": ["The bands have a gap of 1.93 eV, against a gap of 2.17 eV without spin–orbit coupling.", "Within 0.3 eV of their top, the valence bands have maxima at Γ (one valley) and at Γ (one valley, 0.23 eV lower).", "The sums count the calculated bands' states within 1.2 eV of the band edges, with BoltzTraP2's limit on the Fermi function's argument (fd._FD_XMAX) set to 60. For the second set, our script finds the mean squared velocity at each energy in bins of 0.005 meV, on up to eight randomly shifted k-meshes.", "BoltzTraP2 interpolated the bands from 469 k-points that symmetry leaves distinct, and misses further points near the edges by about 1 meV. The crystal's lattice planes lie up to 11.1 Å apart, so each k-point near a band edge was put on a line of 12 across the zone, at right angles to those planes. As a check, the sums were repeated with lines of half as many, and with a Fourier series that is smoother from one line to the next, each time with other random shifts. That changes the given tables of Seebeck coefficients and conductivities by 1% or less, with a coefficient's size taken as at least 86 μV/K and at most 500.", "The undoped values hang on the gap, and the coefficient above all on the assumption that electrons and holes have the same relaxation time. At 900 K they hold only for a perfect crystal, since a real one's defects can outnumber so few carriers. At 300 and 600 K so few carriers cross the gap that they aren't given."]}, "run_times": {"this_property": ["r²SCAN single point, 2 runs (6 atoms): 6 s (50 k-points) and 12 s (243 k-points) on 4 vCPUs (AMD EPYC).", "r²SCAN single point with band energies, 2 runs (6 atoms, 50 k-points): 9 s (bands at 20 k-points) and 10 s (bands at 52 k-points) on 4 vCPUs (AMD EPYC).", "r²SCAN+SOC single point with band energies, 3 runs (6 atoms, 50 k-points): from 11 s (bands at 31 k-points) to 25 s (bands at 88 k-points) on 16 vCPUs (Intel Xeon), summing to 56 s.", "r²SCAN+SOC single point with band energies, 2 runs (6 atoms, 50 k-points, bands at 143 k-points): 65 s to 5.1 min each on 4 vCPUs (Intel Xeon).", "BoltzTraP2, band interpolation and Boltzmann transport, 3 runs (6 atoms, 6 bands): from 9 s (469 irreducible k-points) to 12 s (364 irreducible k-points) on 4 vCPUs (AMD EPYC), summing to 30 s.", "BoltzTraP2, band interpolation and search for valleys (6 atoms, 6 bands, 189 irreducible k-points): 2 s on 4 vCPUs (AMD EPYC).", "Together these used 44 vCPU-minutes."]}}